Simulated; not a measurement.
{"material": "amorphous SiO₂/largely crystalline HfO₂ with an oxide layer of 75% Al and 25% Ac", "family": "dipole layers between amorphous silica and largely crystalline hafnia", "design": {"dopant": "Ac", "codopant": "Al", "share": 75}, "added_cations_1e14_per_cm2": {"Ac": 1.81, "Al": 5.44}, "method": "Learned potentials made this structure. NEP89 quenched the two films, and PET-MAD relaxed them, and then, with every mass set to 25 u, melted the middle of the stack at 5000 K, held it at 3200 K for 4.5 ps, cooled it to 1400 K in 9 ps and then to 100 K, and relaxed it. r²SCAN at 500 eV (PAW, Γ point, dipole correction) then relaxed it for up to 12 steps, towards 0.12 eV/Å. Atoms tagged 0 stayed where the potentials put them, and those tagged 2 moved as one body. The undoped stacks' and crystalline oxides' values were calculated beforehand in the DFT code, with the same PAW files. A threshold shift is the vacuum step of a blank, which is the same stack with a layer of HfO₂, less this stack's.", "check_against_measurements": "This method missed its check: for six elements, differences between mean shifts were 0.32 V off, where 0.25 was allowed and predicting no change gives 0.44. That supports a large change's direction, and not its size. The other quantities are unchecked. No measured shift was compared for Ac. Measured with Al alone, in other stacks: +40 mV for each 10¹⁴/cm² (Suarez-Segovia et al., IEEE Electron Device Letters), and +0.12 V for 0.56 nm of its oxide (Zheng et al., IEEE Transactions on Electron Devices, 2022).", "limits": "There is no silicon channel, gate metal or fixed charge, and the layer was put at the interface by hand. The potentials have no explicit long-range electrostatics. PET-MAD's energies favour large dipoles more than r²SCAN's do, so it probably exaggerates differences between layers. The slab's free faces can set its gap. The melt's height is fixed by an assumed volume for each oxide, which the added thickness mostly repeats.", "note": "This is one small glass. Its step scatters from glass to glass by 0.6 to 1.2 V, depending on the layer, so only the mean of many is a prediction. A state's shares are as the DFT code divides it among the atoms, and another division would give other shares.", "zero_of_the_shifts": "The blank only adds HfO₂ to HfO₂, which should shift nothing, yet its vacuum step lies 0.26 ± 0.05 V from that of the stack with no layer, for an unknown cause. So the zero of these shifts is unsure by about that much, and those from the blank were mostly more negative than the measured ones. This layer's mean shift is negative from the blank and positive from the stack with no layer, so the calculation doesn't show which way it moves a threshold.", "threshold_shift_of_all_cells_V": {"mean": -0.082, "standard_error": 0.082, "cells": 128, "mean_from_the_stack_with_no_layer": 0.183}, "r2SCAN": {"vacuum_step_hafnia_less_silica_eV": -0.406, "slab_gap_eV": 3.566, "highest_filled_state_shares": {"O": 0.96, "Si": 0.0, "Hf": 0.04, "Al": 0.0, "Ac": 0.0}, "lowest_empty_state_shares": {"O": 0.44, "Si": 0.01, "Hf": 0.51, "Al": 0.02, "Ac": 0.02}, "threshold_shift_V": -1.538, "largest_force_left_eV_per_angstrom": 0.078, "dopants": {"Ac": {"effective_coordination_number": 6.59, "oxygen_bond_angstrom": 2.594, "share_of_its_oxygens_on_Si": 0.53, "share_of_its_oxygens_on_Hf": 0.6}, "Al": {"effective_coordination_number": 3.96, "oxygen_bond_angstrom": 1.786, "share_of_its_oxygens_on_Si": 0.45, "share_of_its_oxygens_on_Hf": 0.6}}, "Si_O_Si_bridges": 41, "oxygens_on_one_Si": 14, "O_O_bonds": 0}, "structure_from_the_learned_potentials": {"cell_angstrom": [10.5, 10.5, 29.0], "elements": "O O O O O Si Si O Si Si Si Si O O O O O O Si O O O Si O Si Si O Si Si O O O O O O Si O O O O Si O O O O Si Si Si O O O Si Si Si O O O O O O O Si O O O Si O O Si Si O O Hf Hf O Hf Hf O Hf O O O O O Hf O O O O Hf O O Hf Hf Hf Hf Hf O Hf O O Hf Hf O O O O O O O O Hf O O Hf O Hf O O O O O Hf O O Hf O O O O O Hf O O O O Hf O Hf O O O Hf O O Al Al O Al O O Ac O O O O O Ac O Al Al Al O O", "tags": "11100010101011010011110001001100010111001110101101010011110111000111000021212112221112111112212111112221211122222222222121111112212221112112122211111111111111111111", "positions_angstrom": [[7.529, 0.859, 9.798], [0.996, 7.923, 9.646], [9.763, 0.1, 14.662], [3.056, 2.138, 5.399], [9.836, 2.84, 7.692], [6.588, 8.017, 8.649], [2.324, 6.193, 14.066], [6.633, 6.939, 7.445], [2.607, 8.212, 9.391], [5.746, 5.693, 6.957], [8.355, 5.827, 11.79], [9.728, 3.36, 6.138], [8.904, 9.358, 10.683], [4.462, 1.578, 13.273], [7.892, 8.933, 8.494], [2.61, 0.805, 11.372], [4.562, 0.267, 6.567], [6.863, 2.815, 7.632], [7.66, 8.551, 11.426], [2.899, 5.094, 13.027], [6.93, 5.082, 11.506], [6.715, 7.737, 10.283], [1.737, 2.535, 6.233], [1.404, 1.349, 7.309], [3.181, 6.99, 6.812], [0.431, 6.417, 10.003], [0.522, 5.616, 8.641], [4.098, 9.515, 7.433], [0.608, 0.961, 14.282], [4.118, 9.589, 12.756], [2.936, 9.624, 8.585], [5.341, 8.984, 8.322], [10.031, 4.957, 6.263], [0.508, 1.476, 12.721], [1.696, 6.51, 6.411], [1.305, 1.767, 11.303], [3.301, 8.143, 10.839], [2.556, 7.659, 13.441], [3.284, 7.019, 8.447], [5.412, 4.876, 8.318], [4.03, 0.537, 12.062], [0.511, 1.572, 9.886], [8.208, 7.331, 12.421], [1.871, 3.975, 7.001], [1.81, 3.293, 11.358], [6.883, 3.196, 6.037], [2.558, 4.705, 11.476], [4.529, 2.909, 14.238], [3.531, 8.483, 6.31], [2.06, 3.468, 17.54], [0.426, 2.668, 5.277], [3.783, 8.048, 12.377], [5.512, 3.273, 8.432], [0.095, 1.511, 8.265], [9.442, 6.073, 10.601], [4.939, 6.953, 12.568], [1.498, 5.836, 11.055], [0.838, 5.668, 14.478], [6.562, 4.777, 5.908], [5.217, 0.666, 11.0], [6.942, 9.575, 12.387], [8.508, 10.167, 9.292], [9.449, 0.382, 8.167], [4.343, 6.039, 6.232], [8.344, 2.953, 5.43], [6.49, 1.635, 10.737], [5.802, 2.865, 9.952], [4.032, 4.75, 10.873], [0.892, 5.282, 7.103], [4.426, 1.811, 6.19], [4.299, 2.592, 7.613], [5.72, 2.302, 5.342], [7.406, 1.803, 23.293], [1.378, 1.478, 18.043], [2.154, 0.659, 23.712], [0.46, 4.79, 18.786], [3.906, 1.81, 23.292], [1.817, 6.31, 17.99], [9.283, 9.665, 16.392], [2.15, 5.913, 23.72], [0.403, 3.063, 21.714], [9.154, 8.353, 23.662], [5.574, 4.176, 20.124], [10.104, 4.613, 16.671], [7.319, 0.013, 19.019], [5.658, 0.659, 23.716], [4.755, 7.169, 17.595], [5.668, 10.024, 20.079], [3.038, 3.202, 14.73], [7.485, 3.715, 19.633], [7.132, 6.023, 18.98], [0.401, 5.588, 21.906], [3.901, 7.063, 23.29], [1.072, 8.29, 18.228], [9.154, 9.721, 22.183], [6.052, 8.447, 16.539], [8.327, 7.529, 19.66], [7.798, 8.604, 17.956], [8.902, 2.741, 16.556], [2.454, 8.407, 16.632], [9.151, 5.911, 23.723], [0.403, 1.806, 23.293], [5.655, 9.724, 22.187], [2.662, 1.597, 19.543], [5.653, 5.915, 23.72], [8.035, 2.905, 14.72], [0.297, 10.237, 17.715], [2.063, 4.414, 19.976], [7.406, 0.338, 21.895], [5.653, 3.101, 23.667], [9.154, 3.098, 23.675], [2.153, 9.727, 22.184], [2.15, 8.354, 23.656], [0.402, 8.314, 21.703], [7.404, 7.06, 23.292], [0.402, 0.341, 21.898], [9.153, 4.47, 22.201], [7.413, 3.061, 21.714], [5.65, 8.355, 23.662], [2.46, 9.308, 19.311], [3.904, 8.315, 21.704], [8.205, 0.848, 16.941], [1.53, 4.031, 15.703], [7.68, 8.886, 15.334], [2.988, 0.526, 17.113], [4.049, 0.059, 18.918], [10.236, 2.646, 18.223], [7.408, 8.31, 21.706], [3.902, 5.587, 21.907], [5.39, 2.399, 15.524], [3.907, 0.341, 21.9], [5.653, 4.475, 22.198], [2.155, 3.1, 23.668], [4.941, 2.004, 18.499], [9.271, 4.544, 19.986], [6.78, 6.423, 16.246], [0.402, 7.062, 23.29], [10.13, 6.93, 19.094], [3.783, 3.416, 19.524], [9.152, 0.654, 23.714], [8.814, 9.516, 20.003], [7.405, 5.587, 21.906], [2.15, 4.474, 22.196], [3.905, 3.063, 21.71], [4.747, 4.47, 17.677], [3.058, 9.859, 15.752], [5.236, 5.315, 12.014], [8.744, 4.866, 13.067], [7.419, 3.608, 13.16], [0.438, 2.274, 15.383], [4.73, 9.341, 15.34], [6.828, 0.397, 14.194], [10.236, 7.939, 16.519], [1.935, 0.131, 14.621], [7.174, 2.158, 12.141], [3.068, 5.838, 15.495], [7.76, 1.832, 19.42], [8.958, 6.381, 15.216], [5.52, 4.02, 13.434], [5.946, 5.801, 17.687], [5.55, 2.973, 17.161], [3.16, 6.808, 16.958], [5.69, 10.096, 17.655], [7.25, 3.574, 17.465]]}, "structure_after_r2SCAN": {"cell_angstrom": [10.5, 10.5, 29.0], "elements": "O O O O O Si Si O Si Si Si Si O O O O O O Si O O O Si O Si Si O Si Si O O O O O O Si O O O O Si O O O O Si Si Si O O O Si Si Si O O O O O O O Si O O O Si O O Si Si O O Hf Hf O Hf Hf O Hf O O O O O Hf O O O O Hf O O Hf Hf Hf Hf Hf O Hf O O Hf Hf O O O O O O O O Hf O O Hf O Hf O O O O O Hf O O Hf O O O O O Hf O O O O Hf O Hf O O O Hf O O Al Al O Al O O Ac O O O O O Ac O Al Al Al O O", "tags": "11100010101011010011110001001100010111001110101101010011110111000111000021212112221112111112212111112221211122222222222121111112212221112112122211111111111111111111", "positions_angstrom": [[7.501, 0.857, 9.743], [0.971, 7.95, 9.593], [9.686, 0.118, 14.499], [3.056, 2.138, 5.399], [9.836, 2.84, 7.692], [6.588, 8.017, 8.649], [2.267, 6.232, 13.953], [6.633, 6.939, 7.445], [2.588, 8.213, 9.373], [5.746, 5.693, 6.957], [8.276, 5.868, 11.666], [9.728, 3.36, 6.138], [8.91, 9.371, 10.669], [4.406, 1.641, 13.092], [7.892, 8.933, 8.494], [2.547, 0.807, 11.267], [4.562, 0.267, 6.567], [6.863, 2.815, 7.632], [7.637, 8.586, 11.402], [2.946, 5.188, 12.913], [6.842, 5.153, 11.395], [6.714, 7.736, 10.268], [1.737, 2.535, 6.233], [1.404, 1.349, 7.309], [3.181, 6.99, 6.812], [0.377, 6.462, 9.969], [0.522, 5.616, 8.641], [4.098, 9.515, 7.433], [0.529, 0.979, 14.164], [4.075, 9.64, 12.662], [2.936, 9.624, 8.585], [5.341, 8.984, 8.322], [10.031, 4.957, 6.263], [0.44, 1.543, 12.624], [1.696, 6.51, 6.411], [1.286, 1.818, 11.254], [3.266, 8.122, 10.811], [2.52, 7.713, 13.378], [3.284, 7.019, 8.447], [5.412, 4.876, 8.318], [3.98, 0.559, 11.934], [0.472, 1.632, 9.86], [8.175, 7.348, 12.38], [1.871, 3.975, 7.001], [1.84, 3.325, 11.305], [6.883, 3.196, 6.037], [2.525, 4.769, 11.392], [4.439, 2.954, 14.074], [3.531, 8.483, 6.31], [2.015, 3.518, 17.364], [0.426, 2.668, 5.277], [3.767, 8.09, 12.344], [5.512, 3.273, 8.432], [0.095, 1.511, 8.265], [9.356, 6.169, 10.483], [4.937, 7.014, 12.527], [1.386, 5.859, 11.06], [0.78, 5.67, 14.266], [6.562, 4.777, 5.908], [5.153, 0.645, 10.85], [6.882, 9.64, 12.28], [8.504, 10.171, 9.283], [9.449, 0.382, 8.167], [4.343, 6.039, 6.232], [8.344, 2.953, 5.43], [6.446, 1.607, 10.684], [5.774, 2.878, 9.949], [3.974, 4.856, 10.736], [0.892, 5.282, 7.103], [4.426, 1.811, 6.19], [4.299, 2.592, 7.613], [5.72, 2.302, 5.342], [7.356, 1.914, 23.025], [1.302, 1.516, 17.882], [2.103, 0.77, 23.445], [0.388, 4.896, 18.604], [3.855, 1.921, 23.025], [1.719, 6.405, 17.852], [9.19, 9.679, 16.226], [2.1, 6.024, 23.453], [0.353, 3.174, 21.446], [9.103, 8.464, 23.394], [5.508, 4.28, 19.86], [10.058, 4.658, 16.502], [7.248, 0.101, 18.775], [5.608, 0.77, 23.448], [4.668, 7.218, 17.445], [5.614, 10.099, 19.843], [2.945, 3.25, 14.533], [7.411, 3.804, 19.405], [7.061, 6.098, 18.735], [0.35, 5.699, 21.638], [3.851, 7.174, 23.022], [0.954, 8.382, 18.092], [9.104, 9.832, 21.916], [5.963, 8.471, 16.356], [8.213, 7.604, 19.455], [7.691, 8.665, 17.755], [8.832, 2.774, 16.435], [2.362, 8.481, 16.512], [9.101, 6.022, 23.455], [0.352, 1.917, 23.026], [5.604, 9.835, 21.92], [2.614, 1.7, 19.345], [5.603, 6.026, 23.452], [7.981, 2.969, 14.59], [0.203, 10.302, 17.506], [2.012, 4.527, 19.752], [7.356, 0.449, 21.627], [5.602, 3.212, 23.4], [9.104, 3.209, 23.408], [2.102, 9.838, 21.916], [2.1, 8.465, 23.388], [0.352, 8.425, 21.435], [7.354, 7.171, 23.025], [0.352, 0.452, 21.63], [9.103, 4.581, 21.933], [7.362, 3.172, 21.446], [5.599, 8.466, 23.394], [2.316, 9.488, 19.168], [3.854, 8.426, 21.436], [8.097, 0.886, 16.719], [1.436, 4.056, 15.552], [7.602, 8.903, 15.163], [2.915, 0.6, 16.926], [3.982, 0.154, 18.727], [10.18, 2.693, 18.054], [7.358, 8.421, 21.438], [3.852, 5.698, 21.639], [5.3, 2.429, 15.349], [3.856, 0.452, 21.632], [5.603, 4.586, 21.93], [2.105, 3.212, 23.4], [4.888, 2.063, 18.3], [9.191, 4.642, 19.743], [6.643, 6.452, 16.016], [0.351, 7.173, 23.022], [10.028, 7.016, 18.923], [3.701, 3.515, 19.259], [9.102, 0.765, 23.446], [8.768, 9.607, 19.735], [7.355, 5.698, 21.638], [2.1, 4.585, 21.929], [3.855, 3.174, 21.443], [4.65, 4.514, 17.437], [2.975, 9.9, 15.602], [5.154, 5.375, 11.936], [8.708, 4.856, 12.878], [7.366, 3.638, 13.034], [0.379, 2.271, 15.269], [4.624, 9.354, 15.183], [6.772, 0.492, 14.128], [10.156, 7.978, 16.363], [1.861, 0.144, 14.454], [7.124, 2.159, 12.067], [2.956, 5.88, 15.399], [7.711, 1.928, 19.133], [8.861, 6.416, 15.021], [5.46, 4.06, 13.295], [5.846, 5.842, 17.474], [5.491, 3.028, 16.965], [3.063, 6.887, 16.832], [5.607, 10.163, 17.432], [7.167, 3.666, 17.247]]}, "run_times": ["melt and quench of 2 cells with the learned potential PET-MAD, 64 runs (164 atoms): 2,962 to 7,570 s each on 4 vCPUs (AMD EPYC).", "r²SCAN relaxation, 128 runs (164 atoms): 256 to 1,338 s each on 16 vCPUs (AMD EPYC, Intel Xeon).", "HSE06 single point, 4 runs (164 atoms): 573 to 1,251 s each on 16 vCPUs (AMD EPYC, Intel Xeon)."]}